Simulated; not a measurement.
{"formula": "LiBrO4·3H2O", "space_group": "P6_3mc", "property": "spontaneous polarisation and its reversal", "method": {"name": "r²SCAN+rVV10, by the Berry phase along a path from a relaxed non-polar structure, at 0 K", "program": "The DFT code, with our own scripts for that structure, the path, the branch and the barrier", "known_error": "In our only test against measurement of a route that moves protons, the tilting of thiourea's molecules, the polarisation was 1.9 times the measured one, and in ice a route that passes them between molecules gave one opposite to the molecules' own dipoles."}, "notes": ["The polarisation by this route is the change from the reference, a non-polar structure halfway to the reversed crystal, on the one branch that the Berry phase follows over 10 points of a path from there to the crystal, which are interpolated and not relaxed. It is the charge that this route carries, and one that moves other atoms, or turns whole molecules, can give another size or the opposite sign.", "Protons move on this route. One that turns whole molecules or groups right over isn't tried, and may be far easier, with a polarisation of another size or the opposite sign.", "The reference was relaxed with its symmetry held, and is given with its own axes, origin and order of sites.", "The shifts of the crystal's sites run from the reference to the crystal, and are measured from the mean of the O atoms.", "The reference is the top of the path. Another route could be easier.", "The ideal field comes from the path's steepest slope of the energy against the polarisation, with the whole crystal turning over at once. Real crystals switch at far lower fields, by moving the walls between domains, if they don't break down first.", "Of two far references that were found, DFT was given only the one that a learned potential, PET-OMat, chose after relaxing each itself. No value here is the potential's.", "References were sought only in the crystal's primitive cell. An antipolar order that needs a larger cell wasn't tried, and could lie far lower, even below the crystal.", "The remaining notes are on the crystal's structure and ground state.", "The gap in r²SCAN+rVV10 is typically 20 to 30% too narrow, by our tests."], "caution": "Some of these results are doubtful; see the notes after them.", "structure": {"cell": {"a": 7.719, "c": 5.309}, "sites": [["Li", "2a", 0, 0, 0], ["H", "12d", 0.0652, 0.3301, 0.2463], ["Br", "2b", "1/3", "2/3", 0.7861], ["O", "2b", "1/3", "2/3", 0.0908], ["O", "6c", 0.1209, 0.8791, 0.2498], ["O", "6c", 0.4475, 0.5525, 0.6802]], "relaxed_in": "r²SCAN+rVV10", "starting_structure": "a measured one from the Crystallography Open Database"}, "values": {"spontaneous_polarisation_μC_per_cm2": null, "switching_barrier_upper_bound_meV_per_atom": 202, "polar_well_depth_upper_bound_meV_per_atom": 202, "ideal_switching_field_upper_bound_MV_per_cm": 147, "polarisation_by_this_route_μC_per_cm2": 59.8, "its_components_along_the_axes_μC_per_cm2": {"c": 59.8}, "quanta_between_branches_μC_per_cm2": {"c": 31.0}, "shifts_along_the_polarisation_Å": {"Li": 0.28, "H": 0.26, "Br": 0.47, "O1": -0.57, "O2": 0.28, "O3": -0.09}, "reference_band_gap_eV": 0.45, "reference_energy_above_the_crystal_meV_per_atom": 202, "reference_structure": {"space_group": "P6_3/mmc", "cell": {"a": 8.141, "c": 4.245}, "sites": [["Li", "2a", 0, 0, 0], ["H", "12j", 0.3341, 0.0732, 0.25], ["Br", "2c", "1/3", "2/3", 0.25], ["O", "2d", "1/3", "2/3", 0.75], ["O", "6h", 0.4488, 0.8976, 0.25], ["O", "6h", 0.8753, 0.7506, 0.25]]}}, "ground_state": {"method": "r²SCAN+rVV10", "program": "dft", "energy_above_hull_meV_per_atom": 93, "magnetic_order": "none"}, "notes_on_the_results": {"notes": ["The polarisation is given as this route's and not as the crystal's, since the route carries so little charge for its barrier that a field is unlikely to drive it.", "The path has a gap at every point that was calculated.", "The search went on to far references, which take a large shear, or a shift of over 1.2 Å for some atom or 0.56 Å as a root mean square, but any that DFT was given couldn't be relaxed, or changed too far as it relaxed.", "The remaining notes are on the crystal's structure and ground state.", "Its volume ends 7% smaller than in the measured structure from which it began. The calculation leaves out thermal and zero-point expansion."]}, "run_times": {"this_property": ["r²SCAN+rVV10 relaxation, 6 runs (30 atoms): from 7 s (45 k-points, 2 steps) to 26 s (160 k-points, 2 steps) on 16 vCPUs, summing to 89 s.", "r²SCAN+rVV10 single point with band energies, 2 runs (30 atoms, 128 k-points): 8 s (bands at 23 k-points) and 11 s (bands at 82 k-points) on 16 vCPUs (Intel Xeon).", "r²SCAN+rVV10 single point with Berry-phase polarisation, 12 runs (30 atoms, 225 k-points): 5 to 14 s each on 16 vCPUs, summing to 2.0 min.", "The learned potential PET-OMat, screening of polarisation-switching paths (30 atoms, 2 paths): 69 s on 4 vCPUs (AMD EPYC).", "r²SCAN+rVV10 relaxation, unconverged (30 atoms, 36 k-points, 30 steps): 62 s on 16 vCPUs (Intel Xeon).", "Together these used 83 vCPU-minutes."]}}